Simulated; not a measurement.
{"formula": "SrNdAgS3", "space_group": "C2/m", "property": "refractive index and optical absorption", "method": {"name": "r²SCAN by independent particles, moved to HSE06's gap, without excitons, local fields, phonons or spin–orbit coupling", "program": "our DFT code", "known_error": "We have no test with 4f electrons held in the core, and in our tests on 54 other crystals with direct gaps over 1.2 eV, it missed the refractive index measured below the gap by 3% on average."}, "notes": ["The 4f electrons of Nd are held in the core, so every transition from or to them is missing, and the real crystal can absorb light below these onsets.", "The onsets share the error of HSE06's gap. In our tests on 80 compounds of Cu or Ag, HSE06 missed the measured gap by 0.35 eV on average, and was usually too narrow.", "Coordinates of k are in the reciprocal axes of the conventional cell.", "The remaining notes are on the crystal's structure and ground state.", "Nd is calculated as trivalent, with its 4f electrons held in the core, so their moment and levels are left out. Its PAW file is pslibrary's, regenerated with an added f projector that was set by agreement with VASP.", "r²SCAN puts Cu's and Ag's filled d levels too high, so such a compound's gap is typically 0.6 to 1.1 eV too narrow, and can close."], "caution": "Some of these results are doubtful; see the notes after them.", "structure": {"cell": {"a": 17.762, "b": 4.052, "c": 8.403, "beta": 103.79}, "sites": [["Ag", "4i", 0.023, 0, 0.7115], ["Sr", "4i", 0.3692, 0, 0.9289], ["Nd", "4i", 0.3356, 0, 0.4094], ["S", "2a", 0, 0, 0], ["S", "2d", 0, 0.5, 0.5], ["S", "4i", 0.1712, 0, 0.3551], ["S", "4i", 0.1787, 0, 0.8304]], "relaxed_in": "r²SCAN", "starting_structure": "a calculated one from the Open Quantum Materials Database"}, "values": {"refractive_index_at_long_wavelengths": 2.43, "electronic_permittivity": 5.91, "refractive_index_at_589_nm": 2.62, "refractive_index_at_589_nm_by_polarisation": {"at 4° from a": 2.57, "nearly perpendicular to the ab plane": 2.63, "along b": 2.65}, "birefringence_at_long_wavelengths": 0.035, "birefringence_at_589_nm": 0.08, "abbe_number": null, "onset_of_direct_absorption_at_1_per_μm_eV": 2.5, "onset_above_band_gap_eV": 0.78, "onset_of_direct_absorption_at_10_per_μm_eV": 3.41, "direct_absorption_at_589_nm_per_μm": 0.046, "efficiency_of_an_ideal_solar_cell_0.5_μm_thick_by_direct_absorption_percent": 10.4}, "ground_state": {"method": "r²SCAN", "program": "our DFT code", "energy_above_hull_meV_per_atom": 9, "magnetic_order_without_4f_moments": "none"}, "notes_on_the_results": {"notes": ["Every transition is moved up by 0.59 eV, which makes the least direct gap 1.76 eV, as in HSE06. The band gap in HSE06 is 1.72 eV, and without phonons nothing is absorbed between the two.", "The transition across r²SCAN's least direct gap, at the zone-boundary point k = (1, 0, 0), is forbidden or nearly so: its Kane energy 2|p|²/m is under 0.01 eV. The first transition at that point whose mean Kane energy is 1 eV or more lies 1.23 eV higher.", "Direct absorption that is under 1 per μm, but can still matter in a thick piece, begins at the least direct gap of 1.76 eV.", "Some polarisation reaches 1 per μm at 2.22 eV, and at 2.94 eV all of them do, a spread of 0.73 eV. The first polarisation lies along b and the last at 34° from a, 90° apart.", "Up to 9 eV, the mean ε₂, smoothed by 0.1 eV, has peaks of 6.1 at 4.5 eV and 8.5 at 7.3 eV.", "Light of 589 nm lies above the direct gap, so the index there is the real part of a complex one, which we haven't tested and which can change fast with the wavelength. The mean index rises by 0.1716 from 656 to 486 nm, for an Abbe number of 9.4, which doesn't count, since the crystal absorbs at or near those wavelengths.", "Sunlight (AM1.5G) offers 21.9 mA/cm² above the band gap of 1.72 eV, of which a film 500 nm thick on a mirror, with no reflection at its front, absorbs 8.1. With only the radiative loss of a perfect absorber with that gap, a film's efficiency would be 10.4%."]}, "run_times": {"this_property": ["Our DFT code, HSE06 single point with band energies (12 atoms, 80 k-points, bands at 3 k-points): 3.0 min on 16 vCPUs (AMD EPYC).", "Our DFT code, r²SCAN single point with independent-particle optics (12 atoms, 80 k-points, 133 bands, k·p interpolation between the k-points): 2.2 min on 4 vCPUs (Intel Xeon).", "Our DFT code, r²SCAN single point with independent-particle optics (12 atoms, 80 k-points, 1 k-point for the optics, 39 empty bands): 34 s on 4 vCPUs (Intel Xeon).", "Together these used 58 vCPU-minutes."]}}